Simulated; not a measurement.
{"formula": "GdRhIn", "space_group": "P-62m", "property": "altermagnetism and spin splitting", "method": {"name": "r²SCAN", "program": "dft", "known_error": "Its classing of a given order agreed with a second analysis for all 137 antiferromagnets in our tests, so it is as sure as the calculated order and structure."}, "notes": ["These values belong to the calculated collinear order, which may well not be the real one, and another order would have others.", "The remaining notes are on the crystal's structure and ground state.", "A real form can lie above another if it is made at high pressure or temperature. DFT can also misrank two forms, as r²SCAN puts rutile above anatase, and hcp Co above bcc.", "r²SCAN can choose the wrong magnetic order in a metal."], "caution": "The crystal's structure or ground state is in some doubt; see the notes after the results.", "values": {"is_altermagnet": false, "largest_spin_moment_within_a_sphere_μB": 7.1}, "structure": {"cell": {"a": 7.501, "c": 3.964}, "sites": [["Gd", "3f", 0.4086, 0, 0], ["Rh", "1a", 0, 0, 0], ["Rh", "2d", "1/3", "2/3", 0.5], ["In", "3g", 0.7463, 0, 0.5]], "relaxed_in": "r²SCAN", "starting_structure": "a measured one from the Crystallography Open Database"}, "ground_state": {"method": "r²SCAN", "program": "dft", "energy_above_hull_meV_per_atom": 9, "magnetic_order": "antiferromagnetic", "kind_of_order_is_decided_in_this_method": false}, "notes_on_the_results": {"notes": ["In the calculated order, spins are opposed in 2/3 of the Gd–Gd pairs at 3.93 Å and in all at 3.96 Å. The real crystal's pattern can be another.", "It isn't an altermagnet, since a translation takes one spin's atoms to the other's, which makes the two spins' bands the same at every k-point. None of the orders that were searched is one.", "The remaining notes are on the crystal's structure and ground state.", "The crystal lies 9 meV per atom above another structure of this formula, one built by analogy with a form of LuRhIn, in space group Pnma.", "The magnetic order is undecided, since the lowest states are too close to rank with confidence."]}}